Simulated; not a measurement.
{"formula": "FeIn2AlO6", "space_group": "R3", "property": "Bader charges", "method": {"name": "r²SCAN+U (U = 2.5 eV on Fe), with Bader's analysis of the density", "program": "our DFT code", "known_error": "In our tests on over 100 crystals, our DFT code's and VASP's mean charges of an element differed by 0.01 e in the median, and by about 0.3 e at most, in perchlorates, where our DFT code's match a calculation with all the electrons."}, "notes": ["A Bader charge is not an oxidation state: in a salt it's usually smaller, and in an alloy it also counts how the atoms share the space.", "Our own script averages the atoms' charges, and gives any maximum of the density on a bond between two like atoms of a non-metal or metalloid to those atoms.", "The remaining notes are on the crystal's structure and ground state.", "In our tests on oxides, the gap in r²SCAN with a U missed measured ones by 0.5 eV on average, and was about as often too wide as too narrow.", "r²SCAN+U can choose the wrong magnetic order, or give one to a crystal that really has none."], "structure": {"cell": {"a": 5.222, "c": 13.735}, "sites": [["Fe", "3a", 0, 0, 0], ["In", "3a", 0, 0, 0.2173], ["In", "3a", 0, 0, 0.7218], ["Al", "3a", 0, 0, 0.5046], ["O", "9b", 0.0031, 0.3854, 0.77], ["O", "9b", 0.0255, 0.6292, 0.2655]], "relaxed_in": "r²SCAN+U (U = 2.5 eV on Fe)", "starting_structure": "a calculated one from the Alexandria database"}, "values": {"mean_charges_e": {"Fe": 1.93, "In": 1.96, "Al": 2.59, "O": -1.41}, "mean_basin_volumes_Å3": {"Fe": 7.7, "In": 11.7, "Al": 3.3, "O": 12.3}}, "ground_state": {"method": "r²SCAN+U", "program": "our DFT code", "energy_above_hull_meV_per_atom": 60, "magnetic_order": "antiferromagnetic"}, "run_times": {"this_property": ["Our DFT code, r²SCAN+U single point with Bader charges (20 atoms, 216 k-points, spin-polarised): 55 s on 16 vCPUs (AMD EPYC)."]}}